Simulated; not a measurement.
{"formula": "ErPdBi", "space_group": "F-43m", "property": "relaxed structure and ground state", "method": {"name": "HSEsol", "program": "our DFT code", "in_general": "The crystal is relaxed with density functional theory in our DFT code, a plane-wave PAW code, using HSEsol, a hybrid of PBEsol with a quarter of exact exchange at short range, with spin. DFT starts from a learned potential's guess (PET-MAD or PET-OMat) where that lies near the starting structure, and from the starting structure too where the guess goes far. A few collinear magnetic orders are tried wherever a moment survives, and the relaxation keeps the starting symmetry unless such an order lowers it. All this is at 0 K, for perfectly ordered crystals, without zero-point energy, spin–orbit coupling, a Hubbard U or long-range dispersion forces. Here r²SCAN relaxes each crystal first and searches its magnetic orders. HSEsol then relaxes it again on a coarser k-mesh, and its energy is corrected to the usual mesh by the change that r²SCAN shows between the two. In HSE06, where we tested it, that leaves an error of about 2 meV per atom in an insulator, and up to 20 in a metal. Where both functionals give a crystal no moments and a gap of over 0.15 eV, and r²SCAN shows that the coarser mesh displaces its structure, that is corrected in the same way.", "caveats": ["Holding 4f in the core can leave false steps in formation energy against La and Lu, which keep it in the valence. We haven't measured them in HSEsol. A frozen 4f shell overstates the lanthanides' contraction. In our r²SCAN tests against measured cells, insulators' volumes were typically 2% too large with Pr or Nd and 1 to 2% too small with Dy to Tm, against 0.5% too large with Y, La or Lu.", "Spin–orbit coupling, which is left out, may narrow or close this gap. In our tests on 266 insulators with bismuth, pooled over methods from PBE and r²SCAN to hybrids and G₀W₀, it took 0.45 eV off the gap in the median, and up to 1.7.", "HSEsol keeps HSE06's screening length, which HSE06's authors chose partly by its agreement with 13 solids' measured band gaps, and this crystal may have been among them.", "Our PAW files hold the 4f electrons of Er in the core, as those of a trivalent ion, so its 4f moments and levels are left out unless a method treats that shell by name."]}, "notes": ["Er is calculated as trivalent, with its 4f electrons held in the core, so their moment and levels are left out. Its PAW file is pslibrary's, regenerated by Quantum ESPRESSO 7.5's atomic code with an added f projector that was set by agreement with VASP.", "Holding 4f in the core can leave false steps in formation energy against La and Lu, which keep it in the valence. We haven't measured them in HSEsol. A frozen 4f shell overstates the lanthanides' contraction. In our r²SCAN tests against measured cells, insulators' volumes were typically 2% too large with Pr or Nd and 1 to 2% too small with Dy to Tm, against 0.5% too large with Y, La or Lu."], "structure": {"cell": {"a": 6.558}, "sites": [["Er", "4a", 0, 0, 0], ["Pd", "4c", 0.25, 0.25, 0.25], ["Bi", "4b", 0.5, 0.5, 0.5]], "relaxed_in": "HSEsol", "starting_structure": "a calculated one from the Materials Project", "before_relaxation": {"space_group": "F-43m", "cell": {"a": 6.642}, "sites": [["Er", "4a", 0, 0, 0], ["Pd", "4c", 0.25, 0.25, 0.25], ["Bi", "4b", 0.5, 0.5, 0.5]]}}, "values": {"volume_Å3_per_atom": 23.51, "density_g_per_cm3": 11.37, "band_gap_eV": 0.26, "least_direct_gap_eV": 0.26, "magnetic_order_without_4f_moments": "none"}, "notes_on_the_results": {"notes": ["Relaxed ErPdBi: space group F-43m, 3 atoms in the primitive cell, 23.51 Å³ per atom, 11.37 g/cm³", "Neighbours: Er has 4 Pd at 2.84 Å and 6 Bi at 3.28 Å. Pd has 4 Bi at 2.84 Å and 4 Er at 2.84 Å. Bi has 4 Pd at 2.84 Å and 6 Er at 3.28 Å.", "Formation energy: −1.188 eV per atom, from hcp Er (space group P6_3/mmc), fcc Pd (space group Fm-3m, ferromagnetic in the lowest state that our search found in HSEsol, unlike the real metal) and rhombohedral Bi (space group R-3m).", "Magnetism: no moments. Er's 4f moment is left out, since its 4f electrons are held in the core. No lower state with moments came from a search in r²SCAN, or from a start with high spins in HSEsol.", "r²SCAN had relaxed the crystal to 24.33 Å³ per atom.", "Band gap (HSEsol): 0.26 eV, direct, at Γ. Spin–orbit coupling, which is left out, may narrow or close this gap. In our tests on 266 insulators with bismuth, pooled over methods from PBE and r²SCAN to hybrids and G₀W₀, it took 0.45 eV off the gap in the median, and up to 1.7. On this structure r²SCAN's gap is 0.14 eV, and direct."]}, "run_times": {"this_calculation": ["The learned potential PET-OMat, first guess at the structure, which DFT may not use (3 atoms): 15 s on 4 vCPUs (AMD EPYC).", "Our DFT code, r²SCAN single point, 6 runs (3 atoms): from 4 s (7×7×7 k-mesh) to 7 s (14×14×14 k-mesh) on 4 vCPUs, summing to 34 s.", "Our DFT code, r²SCAN relaxation, 2 runs (3 atoms): 7 s (8×8×8 k-mesh, 4 steps) and 17 s (14×14×14 k-mesh, 5 steps) on 4 vCPUs (Intel Xeon).", "Our DFT code, HSEsol single point, 4 runs (3 atoms): from 11 s (6×6×6 k-mesh) to 67 s (7×7×7 k-mesh, spin-polarised) on 16 vCPUs (Intel Xeon), summing to 2.7 min.", "Our DFT code, HSEsol relaxation (3 atoms, 7×7×7 k-mesh, 5 steps): 82 s on 16 vCPUs (AMD EPYC).", "Our DFT code, r²SCAN single point with band energies, 3 runs (3 atoms, 7×7×7 k-mesh): from 4 s (bands at 8 k-points) to 5 s (bands at 72 k-points) on 4 vCPUs (AMD EPYC), summing to 13 s.", "Our DFT code, HSEsol single point with band energies, 3 runs (3 atoms, 6×6×6 k-mesh, bands at 2 k-points): 13 to 29 s each on 16 vCPUs (AMD EPYC), summing to 60 s.", "Together these used 87 vCPU-minutes."]}}